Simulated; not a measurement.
{"formula": "Ag2ZrS3", "space_group": "Cc", "property": "band gap", "method": {"name": "HSE06, without phonons or spin–orbit coupling, but for the values that name the coupling", "program": "dft", "known_error": "In our tests on nine compounds of Cu with an early transition metal, HSE06 was usually too wide, by 0.3 eV on average, and in two such oxides of Ag it was within 0.25."}, "notes": ["Coordinates of k are in the reciprocal axes of the conventional cell."], "values": {"band_gap_eV": 1.49, "gap_type": "indirect", "valence_top_at": "zone-boundary point k = (0, 1, 0)", "conduction_bottom_at": "zone-boundary point k = (0.5, 0.5, −0.5)", "least_direct_gap_eV": 1.71, "least_direct_gap_at": "zone-boundary point k = (0, 1, 0)", "band_gap_with_spin_orbit_eV": 1.48}, "structure": {"cell": {"a": 7.174, "b": 11.11, "c": 6.714, "beta": 115.51}, "sites": [["Ag", "4a", 0, 0.0895, 0], ["Ag", "4a", 0.0495, 0.2617, 0.5745], ["Zr", "4a", 0.0154, 0.4142, 0.1461], ["S", "4a", 0.225, 0.4239, 0.9044], ["S", "4a", 0.2346, 0.2329, 0.3243], ["S", "4a", 0.2817, 0.0726, 0.8404]], "relaxed_in": "r²SCAN", "starting_structure": "a calculated one from the Open Quantum Materials Database"}, "ground_state": {"method": "r²SCAN", "program": "dft", "energy_above_hull_meV_per_atom": 56, "band_gap_eV": 0.95, "magnetic_order": "none"}, "notes_on_the_results": {"notes": ["The gap with spin–orbit coupling is HSE06's, less the 0.01 eV that the coupling takes from the gap in r²SCAN on this structure."]}, "run_times": {"this_property": ["HSE06 single point with band energies (12 atoms, 4×4×4 k-mesh, bands at 2 k-points): 50 s on 16 vCPUs (Intel Xeon).", "r²SCAN+SOC single point with band energies (12 atoms, 4×4×4 k-mesh, with a search for the band edges over many further k-points): 28 s on 16 vCPUs (AMD EPYC).", "Together these used 21 vCPU-minutes.", "Of these, the runs added for a study of the band edges with spin–orbit coupling (methods run: r²SCAN+SOC) used 7.5 vCPU-minutes.", "A calculation may also rest on runs that weren't added for it."]}}